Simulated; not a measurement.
{"formula": "Cs4TlI5", "space_group": "I4", "property": "refractive index and optical absorption", "method": {"name": "r²SCAN+rVV10 by independent particles, moved to HSE06's gap, without excitons, local fields, phonons or spin–orbit coupling", "program": "dft", "known_error": "In our tests on 54 crystals with direct gaps over 1.2 eV, it missed the refractive index measured below the gap by 3% on average, while Abbe numbers were about a quarter too high, and absorption near the edge was often only half the measured."}, "notes": ["If p, d or f levels of Tl and I form a band edge, spin–orbit coupling mixes them, which can shrink the spread between polarisations.", "The onsets share the error of HSE06's gap. In our tests on ten halides of Tl or Pb, HSE06 without spin–orbit coupling missed the measured gap by 0.3 eV on average, either way.", "In our tests on five halides of Tl or Pb, HSE06's gap with the coupling was 0.4 to 1.0 eV narrower than the measured one.", "Coordinates of k are in the reciprocal axes of the conventional cell.", "The remaining notes are on the crystal's structure and ground state.", "Without spin–orbit coupling, the gap in r²SCAN+rVV10 of a halide of Tl or Pb is typically about 10% too narrow.", "With spin–orbit coupling a gap in r²SCAN+rVV10 is usually too narrow, so it needn't be nearer the real one than the gap without."], "caution": "Some of these results are doubtful; see the notes after them.", "structure": {"cell": {"a": 11.886, "c": 7.568}, "sites": [["Cs", "8c", 0.0941, 0.3003, 0], ["Tl", "2a", 0, 0, 0.4955], ["I", "2a", 0, 0, 0.0388], ["I", "8c", 0.0958, 0.2834, 0.5001]], "relaxed_in": "r²SCAN+rVV10", "starting_structure": "a calculated one from the Alexandria database"}, "values": {"refractive_index_at_long_wavelengths": 1.81, "electronic_permittivity": 3.26, "refractive_index_at_589_nm": 1.86, "birefringence_at_long_wavelengths": 0.004, "birefringence_at_589_nm": 0.001, "abbe_number": 20, "onset_of_direct_absorption_at_1_per_μm_eV": 4.3, "onset_above_band_gap_eV": 0.01, "onset_of_direct_absorption_at_10_per_μm_eV": 4.3, "direct_absorption_at_589_nm_per_μm": 0, "efficiency_of_an_ideal_solar_cell_0.5_μm_thick_by_direct_absorption_percent": 0.0}, "ground_state": {"method": "r²SCAN+rVV10", "program": "dft", "energy_above_hull_meV_per_atom": 49, "magnetic_order": "none"}, "notes_on_the_results": {"notes": ["Every transition is moved up by 0.44 eV, which makes the least direct gap 4.30 eV, as in HSE06. That is also its band gap, to within 0.02 eV.", "The transition across r²SCAN+rVV10's least direct gap, at the zone-boundary point k = (0.5, 0, 0.5), is allowed: its Kane energy 2|p|²/m is 2.31 eV, as a mean over polarisations (0.02 across c and 6.9 along c).", "Some polarisation reaches 1 per μm at 4.30 eV, and at 4.90 eV all of them do, a spread of 0.60 eV. By axis, it is first reached at 4.90 eV across c and 4.30 eV along c.", "Up to 11 eV, the mean ε₂, smoothed by 0.1 eV, has peaks of 6.8 at 5.6 eV and 4.1 at 8.5 eV.", "Spin–orbit coupling, which is left out, narrows the least direct gap by 0.46 eV, and may move the onsets by as much."]}, "run_times": {"this_property": ["HSE06 single point with band energies (10 atoms, 3×3×3 k-mesh, bands at 5 k-points): 30 s on 16 vCPUs (AMD EPYC).", "r²SCAN+rVV10 single point with independent-particle optics (10 atoms, 32 k-points, 16-point k-mesh for the optics, 153 bands, k·p interpolation between the k-points): 2.0 min on 4 vCPUs (Intel Xeon).", "r²SCAN+rVV10 single point with independent-particle optics (10 atoms, 32 k-points, 1 k-point for the optics, 38 empty bands): 1.9 min on 4 vCPUs (Intel Xeon).", "Together these used 24 vCPU-minutes."]}}